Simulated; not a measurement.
{"formula": "La3Au2N", "space_group": "Cmcm", "property": "relaxed structure and formation energy", "method": {"name": "r²SCAN", "program": "our DFT code", "known_error": "On alloys and other crystals with few anions or none in our tests, it missed measured formation enthalpies by 0.05 eV per atom and volumes by 1.5% on average. Its competing phases and elements may have used any of our builds. Put on one zero, their energies agreed within 0.13 meV per atom in nine of ten, but about one magnetic run in fifty ended in another state."}, "notes": ["A learned potential took the relaxation's first steps, and DFT finished it. No distortion of lower symmetry was looked for, except any that an order of spins or orbitals brings, so the crystal may be unstable against one.", "The values with spin–orbit coupling rest on a further run, with no atom moved. All the others leave it out. In our tests on six compounds, our DFT code and VASP differed by 0.01 eV per atom on average in the coupling's effect on the formation energy.", "The hull is built from a list of measured and predicted phases of these elements, in the same method. Most of those were relaxed by a learned potential and then loosely by DFT, which in a few left the potential's cell as it was.", "In our tests the cohesive energies of 22 transition metals missed by 0.4 eV per atom on average, and a compound carries its elements' errors in proportion.", "The states at the Fermi level are averaged over about 0.1 eV.", "A label such as La1 counts that element's sites, in the structure's order.", "The formation energy is relative to double hcp La, fcc Au and N₂ molecules.", "Our list of phases has no other structure of this formula, so none was compared."], "structure": {"cell": {"a": 3.932, "b": 21.652, "c": 7.376}, "sites": [["La", "4c", 0, 0.2196, 0.25], ["La", "8f", 0, 0.4104, 0.5035], ["Au", "4c", 0, 0.8373, 0.25], ["Au", "4c", 0, 0.9965, 0.25], ["N", "4c", 0, 0.6561, 0.25]], "relaxed_in": "r²SCAN", "before_relaxation": {"source": "a calculated one from the Alexandria database", "space_group": "Cmcm", "cell": {"a": 3.951, "b": 21.717, "c": 7.404}, "sites": [["La", "4c", 0, 0.2187, 0.25], ["La", "8f", 0, 0.4104, 0.504], ["Au", "4c", 0, 0.8368, 0.25], ["Au", "4c", 0, 0.9967, 0.25], ["N", "4c", 0, 0.6561, 0.25]]}}, "values": {"formation_energy_eV_per_atom": -1.086, "energy_above_hull_meV_per_atom": 24, "cohesive_energy_eV_per_atom": 4.99, "band_gap_eV": 0.0, "states_at_fermi_level_per_eV_per_atom": 0.59, "unenhanced_sommerfeld_coefficient_mJ_per_K2_per_mol_of_atoms": 1.4, "density_g_per_cm3": 8.72, "volume_Å3_per_atom": 26.16, "magnetic_order": "none", "formation_energy_with_spin_orbit_eV_per_atom": -1.097, "band_gap_with_spin_orbit_eV": 0.0, "states_at_fermi_level_with_spin_orbit_per_eV_per_atom": 0.6, "dimensions_of_bonding": 3, "is_polar": false, "nearest_neighbours_Å": {"La–N": 2.32, "La–Au": 3.14}, "neighbours": {"La1": "2 N at 2.40 Å (110° apart), 4 Au (2 at 3.22 and 2 at 3.89 Å) and 6 La (4 at 3.88 and 2 at 3.93 Å)", "La2": "1 N at 2.32 Å, 6 Au (2 at 3.14, 2 at 3.29 and 2 at 3.35 Å) and 7 La at 3.64 to 3.93 Å", "Au1": "8 La (4 at 3.14, 2 at 3.22 and 2 at 3.89 Å) and 1 Au at 3.45 Å", "Au2": "8 La (4 at 3.29 and 4 at 3.35 Å) and 1 Au at 3.45 Å", "N": "4 La (2 at 2.32 and 2 at 2.40 Å) [NLa₄ tetrahedron, angles 103 to 111°]"}, "lowest_mixture_of_other_formulas": [{"formula": "LaAu", "space_group": "Cmcm", "share_of_atoms": 0.667, "formation_energy_eV_per_atom": -0.9, "structure_is_from": "the Materials Project"}, {"formula": "LaN", "space_group": "I4mm", "share_of_atoms": 0.333, "formation_energy_eV_per_atom": -1.531, "structure_is_from": "our own calculations"}], "energy_above_that_mixture_meV_per_atom": 24}, "notes_on_the_results": {"notes": ["The LaN in the mixture lies 12 meV per atom below a measured form, which is in space group Fm-3m (COD 1537959).", "The relaxed crystal is itself among the listed phases, one from Alexandria.", "No lower state came from starting with parallel spins."]}, "run_times": {"relaxation_and_ground_state": ["The learned potential PET-MAD, first guess at the structure, which DFT may not use (12 atoms): 10 s on 4 vCPUs (AMD EPYC).", "Our DFT code, r²SCAN single point, 2 runs (12 atoms): 16 s (135 k-points, light settings) and 24 s (36 k-points, spin-polarised) on 4 vCPUs (AMD EPYC).", "Our DFT code, r²SCAN single point, 3 runs (12 atoms): from 11 s to 13 s (both of those: 135 k-points, spin-polarised, light settings) on 16 vCPUs (AMD EPYC), summing to 36 s.", "Our DFT code, r²SCAN relaxation (12 atoms, 120 k-points, 6 steps): 15 s on 16 vCPUs (AMD EPYC).", "Our DFT code, r²SCAN single point with band energies (12 atoms, 144 k-points, bands at 168 k-points): 25 s on 16 vCPUs (AMD EPYC).", "Our DFT code, r²SCAN single point with density of states (12 atoms, 80 k-points, 640-point k-mesh for the density of states): 17 s on 16 vCPUs (AMD EPYC).", "Our DFT code, r²SCAN+SOC single point with density of states (12 atoms, 80 k-points, 640-point k-mesh for the density of states): 63 s on 16 vCPUs (AMD EPYC).", "Together these used 45 vCPU-minutes."]}}